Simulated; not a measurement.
{"formula": "FeAl", "space_group": "P4/mmm", "property": "Bader charges", "method": {"name": "r²SCAN, with Bader's analysis of the density", "program": "our DFT code", "known_error": "In our tests on over 100 crystals, our DFT code's and VASP's mean charges of an element differed by 0.01 e in the median, and by about 0.3 e at most, in perchlorates, where our DFT code's match a calculation with all the electrons."}, "notes": ["A Bader charge is not an oxidation state: in a salt it's usually smaller, and in an alloy it also counts how the atoms share the space.", "Our own script averages the atoms' charges, and gives any maximum of the density on a bond between two like atoms of a non-metal or metalloid to those atoms.", "Electrons between the atoms, as in an electride, count as an atom's unless the density has a maximum there.", "The remaining notes are on the crystal's structure and ground state.", "A real form can lie above another if it is made at high pressure or temperature. DFT can also misrank two forms, as r²SCAN puts rutile above anatase, and hcp Co above bcc.", "r²SCAN puts the magnetic metals Cr, Fe and Co too low in energy beside many of their compounds, so one that has been made can seem unstable, most of all where that element is among its competing phases.", "r²SCAN can give a metal moments that are too large, or that the real one lacks, and can choose the wrong order."], "values": {"mean_charges_e": {"Fe": -1.39, "Al": 1.39}, "mean_basin_volumes_Å3": {"Fe": 17.5, "Al": 7.8}}, "structure": {"cell": {"a": 3.052, "c": 2.711}, "sites": [["Fe", "1a", 0, 0, 0], ["Al", "1d", 0.5, 0.5, 0.5]], "relaxed_in": "r²SCAN", "starting_structure": "a measured one from the Crystallography Open Database"}, "ground_state": {"method": "r²SCAN", "program": "our DFT code", "energy_above_hull_meV_per_atom": 45, "magnetic_order": "antiferromagnetic"}, "notes_on_the_results": {"notes": ["The remaining notes are on the crystal's structure and ground state.", "The crystal's relaxation began in space group Pm-3m with 2 atoms in the primitive cell, and didn't keep that symmetry.", "Another structure of this formula, one built by analogy with a form of FeGa, in space group R-3m, lies 34 meV per atom below the crystal."]}, "run_times": {"this_property": ["Our DFT code, r²SCAN single point with Bader charges (4 atoms, 4,056 k-points, spin-polarised): 20 s on 4 vCPUs (AMD EPYC)."]}}